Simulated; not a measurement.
{"formula": "VWO4", "space_group": "P-1", "property": "band gap and magnetic moments under pressure", "method": {"name": "r²SCAN+U (U = 1 eV on V and 3 eV on W), from cells of slightly less and more volume with the shape and atoms relaxed, at 0 K", "program": "dft", "known_error": "In our tests of r²SCAN on nine mostly stiff crystals without moments, the gap's dE/d ln V was on average 1.0 eV from the measured one and its dE/dP 7 meV per GPa, though a soft crystal's error per GPa can be many times that, and those tests say nothing of a magnet's slopes."}, "notes": ["The slopes leave out spin–orbit coupling, which can change them.", "The remaining notes are on the crystal's structure and ground state.", "The gap in r²SCAN+U may be too narrow, but a U on Mo or W can also open a gap in a crystal that is really a metal.", "The magnetic orders were compared without spin–orbit coupling, which is strong on W, and can change which is lowest.", "r²SCAN+U can choose the wrong magnetic order, or give one to a crystal that really has none."], "caution": "Some of these results are doubtful; see the notes after them.", "structure": {"cell": {"a": 4.61, "b": 5.147, "c": 5.496, "alpha": 88.43, "beta": 90.14, "gamma": 89.74}, "sites": [["V", "2i", -0.0075, 0.2546, 0.1525], ["W", "2i", 0.4984, 0.7566, 0.3334], ["O", "2i", 0.2255, 0.5899, 0.1257], ["O", "2i", 0.2298, 0.0967, 0.8717], ["O", "2i", 0.2743, 0.0787, 0.3769], ["O", "2i", 0.2853, 0.5924, 0.621]], "relaxed_in": "r²SCAN+U (U = 1 eV on V and 3 eV on W)", "starting_structure": "a calculated one from the Open Quantum Materials Database"}, "values": {"gap_slope_with_pressure_meV_per_GPa": -7.0, "gap_slope_with_log_volume_eV": 1.53, "least_direct_gap_slope_with_log_volume_eV": null, "log_moment_slope_with_log_volume": 0.38, "hydrostatic_bulk_modulus_GPa": 219}, "ground_state": {"method": "r²SCAN+U", "program": "dft", "energy_above_hull_meV_per_atom": 35, "band_gap_eV": 1.03, "band_gap_with_spin_orbit_eV": 1.03, "magnetic_order": "antiferromagnetic"}, "notes_on_the_results": {"notes": ["With 2% less and more volume (steps of 0.02 in ln V), and the shape and atoms relaxed, in the same magnetic order, the pressure changes by +4.60 and −4.18 GPa, which is a bulk modulus of 219 GPa. Each 1% of volume changes a by 0.37%, b by 0.31% and c by 0.32%, and the angles too.", "The r²SCAN+U gap changes by −34 meV when squeezed and by +27 meV when stretched, so dE/d ln V is 1.53 eV and dE/dP is −7.0 meV per GPa.", "The least direct gap changes by −24 meV when squeezed and by +15 meV when stretched. Those make no single slope. The squeezed side alone gives a dE/d ln V of 1.19 eV and the stretched side 0.73, and neither counts as a result.", "The integral of the spin density's size, which is 0.51 μB per atom, changes by −0.75% when squeezed and by +0.78% when stretched, so d ln m/d ln V is 0.38.", "The remaining notes are on the crystal's structure and ground state.", "The crystal lies 35 meV per atom above another structure of this formula, one built by analogy with a form of CrWO₄, in space group Cmmm.", "A U works against bonds between atoms of Mo or W, and favours moments in their place. In this crystal, atoms of Mo or W have moments, and their polyhedra share edges or faces. Not all such neighbours really bond. But if these do, their moments, their couplings and the gap may be false, and a form with shorter bonds may be more stable. An oxide may also seem much more stable than it is: of 36 with such moments, the U lowered the energy above the hull in 28, and by over 100 meV per atom in 11."]}, "run_times": {"this_property": ["r²SCAN+U relaxation in a fixed cell, 9 runs (24 atoms, 160 k-points, spin-polarised): from 53 s (2 steps) to 3.8 min (7 steps) on 16 vCPUs (AMD EPYC), summing to 23 min.", "r²SCAN+U single point with band energies, 3 runs (24 atoms, 160 k-points, bands at 63 k-points, spin-polarised): 29 to 38 s each on 16 vCPUs (AMD EPYC), summing to 98 s.", "Together these used 6.7 vCPU-hours."]}}